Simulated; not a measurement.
{"fragment": "cyclo[CH2CH2CH2CH2CH2]", "formula": "C5H10", "face": "β-Mo₂N(001)", "about": "Part of a network of reactions for the thermal atomic layer deposition of Mo2N on itself. The slab was cut from the crystal at rev-vdW-DF2's lattice (a = 4.244, c = 7.987 Å), and is 10.3 Å thick, with its lowest 67% of atoms held and Mo and N outermost. In rev-vdW-DF2 it had the lowest surface energy of 12 endings with the film's own formula, of 8 low-index faces that aren't polar, each in its smallest cell. In rev-vdW-DF2's tests of this slab with Cl, CO and an adatom, a finer k-mesh than the energies' moved an energy of adsorption by up to 0.03 eV (1.3%), a wider cell (where the site was the same) by 0.01 eV (0.4%), and more held layers by 0.01 eV (0.6%), where the percentages are of those energies' mean size. In rev-vdW-DF2 3.5% of the bulk crystal's phonon modes are imaginary, down to 125i cm⁻¹, so it may distort, though this slab didn't. By that functional's static energies this ending would take up more N wherever the film is stable, so a lone fragment here binds to a face that would probably be partly covered. Vibrations are taken on a rigid slab, so by the reduced mass the stretch of a bond to one of its N, other than H's, can be a quarter or more too low. The film is taken to be this form of the crystal, though it may grow in another, or be amorphous.", "method": "Plane-wave PAW DFT. rev-vdW-DF2 made the structures and vibrations, from starts that learned potentials proposed, and r²SCAN+rVV10, optB88-vdW and RPBE are single points on those structures. optB88-vdW is close kin to rev-vdW-DF2, so their agreement shows little, and RPBE has no dispersion, so it binds large fragments too weakly. A star marks what is adsorbed. Each fragment is alone in its cell on a clean face, where a film that grows is crowded and rough. Energies are electronic, with no zero-point energy unless they say so. The slab is Mo72N36, with its lowest 72 atoms held, in a cell of 1.08 nm² by 30 Å, with a dipole correction. Its k-mesh is 2×2 shifted for structures and 3×3 shifted for energies, which are extrapolated from a Gaussian smearing of 0.2 eV. Each energy had a search for lower electronic states. rev-vdW-DF2's also tested for a magnet, and the other methods have spin only where it found one. Free molecules and solids were relaxed in rev-vdW-DF2 too, in cells and meshes of their own, and each method has one cutoff for them and the slab. Atoms count as bonded within 1.22 times the sum of their covalent radii plus 0.1 Å, and hollows of different stacking aren't told apart. Wavenumbers are with the slab held still, so by the reduced mass the stretch of a bond to one of its atoms is too low, by up to about half where that atom is much the lighter.", "search": "The learned potential PET-MAD relaxed 112 starts, which were made by docking it at random sites. It then tried 96 changes to the lowest. Another learned potential relaxed 144 more starts. DFT relaxed 5 of the proposed structures.", "known_errors": ["Against 9 binding energies of H, O and small molecules on Ru, Rh and Ir, derived from measurements, the mean absolute error was 0.33 eV (29% of the mean size) in rev-vdW-DF2, 0.49 (43%) in r²SCAN+rVV10, 0.33 (29%) in optB88-vdW and 0.29 (25%) in RPBE. In rev-vdW-DF2, all of them were too strong. RPBE's error is mostly that of NH₃ and two alkanes, which it binds too weakly or not at all. In rev-vdW-DF2, 7 differences between them of over 0.2 eV (0.61 on average) were 25% off, and 100% had the right sign. So rev-vdW-DF2 missed our pass mark (0.2 eV and 25%, with differences under 50% off and 85% right in sign). Trends between faces are barely tested. No measured case had a halogen, a precursor or a large ligand, or was on Mo or a compound.", "A random 75 early fragments were searched again, about three times as hard and from another seed. In rev-vdW-DF2 that found a state over 0.1 eV lower (3% of a mean formation energy) in 6 of them, by at most 0.8 eV. The larger ones among them had had about 50 to 65 starts on PET-MAD, where later ones have 112."], "adsorption_energy_eV": {"reaction": "cyclo[CH2CH2CH2CH2CH2](g) → cyclo[CH2CH2CH2CH2CH2]*", "rev-vdW-DF2": -0.63, "r²SCAN+rVV10": -0.76, "optB88-vdW": -0.73, "RPBE": 0.33, "range": "1.09 eV, 178% of their mean size (0.13 eV without RPBE)", "signs": "differ, but only by RPBE's"}, "formation_energy_eV": {"reaction": "5 CH4(g) → cyclo[CH2CH2CH2CH2CH2]* + 5 H2(g)", "rev-vdW-DF2": 2.83, "r²SCAN+rVV10": 3.17, "optB88-vdW": 2.75, "RPBE": 4.43, "range": "1.68 eV, 51% of their mean size (0.42 eV without RPBE)", "signs": "agree"}, "desorption": {"about": "Whole, by detailed balance with an ideal gas, assuming that every collision sticks with no barrier, on 15 sites a nm². It may react sooner. The adsorbate's atoms vibrate harmonically on a rigid slab, with imaginary modes and those under 50 cm⁻¹ raised to that, which understates the entropy of what is loosely bound.", "°C": [200, 300, 400], "rev-vdW-DF2_zero_point_change_on_adsorbing_eV": -0.06, "free_energy_of_adsorption_at_10_Pa_eV": {"rev-vdW-DF2": [0.52, 0.77, 1.0], "r²SCAN+rVV10": [0.4, 0.64, 0.88], "optB88-vdW": [0.43, 0.67, 0.91]}, "log10_rate_constant_per_s": {"rev-vdW-DF2": [9.6, 10.7, 11.4], "r²SCAN+rVV10": [8.2, 9.6, 10.5], "optB88-vdW": [8.6, 9.8, 10.7], "range": [1.4, 1.1, 0.9]}, "unbound_at_this_structure_or_too_weakly_bound_for_a_rate_in": ["RPBE"]}, "in_rev-vdW-DF2": {"bonded": "no bond to the slab", "bonds_to_the_slab_Å": "none, and the nearest contact is 2.27 Å", "own_bonds_Å": {"C1–C4": 1.54, "C4–C7": 1.53, "C7–C10": 1.53, "C1–C13": 1.55, "C10–C13": 1.54}, "bader_charge_e": -0.05, "bader_charges_e": {"C1": 0.04, "C4": 0.05, "C7": 0.04, "C10": 0.05, "C13": 0.03}, "work_function_eV": {"clean": 4.15, "with_it": 3.52}, "largest_move_of_a_slab_atom_Å": 0.01, "wavenumbers_cm-1": "36 47 70 94 109 113 137 255 518 586 699 762 827 870 886 895 907 933 1014 1030 1118 1136 1151 1168 1203 1221 1239 1266 1290 1297 1361 1370 1393 1408 1434 2718 2740 2800 2820 2934 2964 2980 2987 3000 3003", "structure_Å": "C1 0.00 0.00 3.04; H2 0.57 -0.40 2.18; H3 0.49 -0.42 3.94; C4 -1.47 -0.42 2.98; H5 -1.79 -0.55 1.91; H6 -1.68 -1.39 3.46; C7 -2.25 0.76 3.57; H8 -3.31 0.76 3.27; H9 -2.21 0.72 4.67; C10 -1.48 1.97 3.06; H11 -1.80 2.17 2.00; H12 -1.68 2.90 3.60; C13 0.00 1.55 3.08; H14 0.56 1.98 2.22; H15 0.50 1.92 3.98"}, "run_times": ["a search for a fragment's poses with the learned potential PET-MAD (123 atoms): 1,080 s on 16 vCPUs (Intel Xeon).", "relaxations with a learned potential, and not DFT (123 atoms): 26 s on one shared H100.", "rev-vdW-DF2 relaxation of a slab, 6 runs (108 to 123 atoms): 56 to 1,970 s each on 16 vCPUs (AMD EPYC, Intel Xeon).", "rev-vdW-DF2 single point on a slab, with a search for lower electronic states, 3 runs (108 to 123 atoms): 44 to 892 s each on 16 vCPUs (AMD EPYC, Intel Xeon).", "r²SCAN+rVV10 single point on a slab, with a search for lower electronic states, 2 runs (108 to 123 atoms): 206 to 427 s each on 16 vCPUs (AMD EPYC, Intel Xeon).", "optB88-vdW single point on a slab, with a search for lower electronic states, 2 runs (108 to 123 atoms): 100 to 107 s each on 16 vCPUs (AMD EPYC, Intel Xeon).", "RPBE single point on a slab, with a search for lower electronic states, 2 runs (108 to 123 atoms): 61 to 243 s each on 16 vCPUs (AMD EPYC, Intel Xeon).", "rev-vdW-DF2 force constants of an adsorbate by finite differences in the DFT code, 3 runs (123 atoms): 720 to 2,369 s each on 16 vCPUs (AMD EPYC, Intel Xeon)."]}